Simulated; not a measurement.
{"formula": "Cs2TiSeS2", "space_group": "Cmcm", "property": "refractive index and optical absorption", "method": {"name": "r²SCAN+rVV10 by independent particles, moved to HSE06's gap, without excitons, local fields, phonons or spin–orbit coupling", "program": "dft", "known_error": "In our tests on 54 crystals with direct gaps over 1.2 eV, it missed the refractive index measured below the gap by 3% on average, while Abbe numbers were about a quarter too high, and absorption near the edge was often only half the measured."}, "notes": ["The onsets share the error of HSE06's gap. In our tests on 150 semiconductors to which it gave 1 to 4 eV, HSE06 missed the measured gap by 0.3 eV on average, and was up to about 1 eV too narrow in ionic ones.", "Coordinates of k are in the reciprocal axes of the conventional cell.", "The remaining notes are on the crystal's structure and ground state.", "The gap in r²SCAN+rVV10 is typically 20 to 30% too narrow, by our tests."], "values": {"refractive_index_at_long_wavelengths": 2.27, "electronic_permittivity": 5.17, "refractive_index_at_589_nm": 2.65, "refractive_index_at_589_nm_by_polarisation": {"along a": 2.29, "along b": 2.47, "along c": 3.13}, "birefringence_at_long_wavelengths": 0.26, "birefringence_at_589_nm": 0.846, "abbe_number": null, "onset_of_direct_absorption_at_1_per_μm_eV": 2.18, "onset_above_band_gap_eV": 0.0, "onset_of_direct_absorption_at_10_per_μm_eV": 2.29, "direct_absorption_at_589_nm_per_μm": 0, "efficiency_of_an_ideal_solar_cell_0.5_μm_thick_by_direct_absorption_percent": 18.8}, "structure": {"cell": {"a": 12.426, "b": 9.303, "c": 6.543}, "sites": [["Cs", "8g", 0.1586, 0.1685, 0.25], ["Ti", "4c", 0, 0.5739, 0.25], ["Se", "4c", 0, 0.8284, 0.25], ["S", "8e", 0.3708, 0, 0]], "relaxed_in": "r²SCAN+rVV10", "starting_structure": "a guess, made by putting other elements into another crystal's structure, and relaxing or resizing it with learned potentials"}, "ground_state": {"method": "r²SCAN+rVV10", "program": "dft", "energy_above_hull_meV_per_atom": 0, "magnetic_order": "none"}, "notes_on_the_results": {"notes": ["Every transition is moved up by 0.67 eV, which makes the least direct gap 2.18 eV, as in HSE06. That is also its band gap.", "The transition across r²SCAN+rVV10's least direct gap, at the zone-boundary point k = (1, 0, 0), is weak: its Kane energy 2|p|²/m is 0.71 eV, as a mean over polarisations (0.00 along a, 0.00 along b and 2.1 along c). The first transition at that point whose mean Kane energy is 1 eV or more lies 0.83 eV higher.", "Some polarisation reaches 1 per μm at 2.18 eV, and at 3.08 eV all of them do, a spread of 0.91 eV. By axis, it is first reached at 2.65 eV along a, 3.08 eV along b and 2.18 eV along c.", "Up to 9 eV, the mean ε₂, smoothed by 0.1 eV, has 5 peaks, of which the lowest in energy and the most prominent are 2.2 at 2.4 eV, 6.0 at 3.7 eV, 5.4 at 5.4 eV and 4.6 at 7.5 eV.", "The mean index doesn't rise from 656 nm to 486, where it is 2.50 and 2.45, so it has no Abbe number.", "Sunlight (AM1.5G) offers 11.0 mA/cm² above the band gap of 2.18 eV, of which a film 500 nm thick on a mirror, with no reflection at its front, absorbs 10.9. With only the radiative loss of a perfect absorber with that gap, a film's efficiency would be 18.8%."]}, "run_times": {"this_property": ["HSE06 single point with band energies (12 atoms, 36 k-points, bands at 3 k-points): 38 s on 16 vCPUs (Intel Xeon).", "r²SCAN+rVV10 single point with independent-particle optics (12 atoms, 48 k-points, 12-point k-mesh for the optics, 134 bands, k·p interpolation between the k-points): 74 s on 4 vCPUs (Intel Xeon).", "r²SCAN+rVV10 single point with independent-particle optics (12 atoms, 48 k-points, 1 k-point for the optics, 34 empty bands): 40 s on 4 vCPUs (Intel Xeon).", "Together these used 18 vCPU-minutes."]}}